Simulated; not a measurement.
{"formula": "Mg3TeO6", "space_group": "R3", "property": "point defect", "of": {"defect": "Sb on Te's site"}, "method": {"name": "r²SCAN supercell at one k-point, searched from several starting structures in PBEsol, corrected for its size, and set against HSE06's band edges", "program": "VASP 6.6.1, with our DFT code for the band edges and the permittivity, and pydefect 0.10.1 for the correction", "known_error": "Twenty-four acceptors' levels were 0.26 eV from measured ones on average, and mostly too deep; formation energies were 0.5 eV off for Schottky and Frenkel pairs, nearly all in halides, and a like calculation of neutral oxygen vacancies was 0.8 eV off."}, "notes": ["Charges from +1 to −1 were calculated, in a supercell of 80 atoms whose images lie 10.3 Å apart. There, at one mean-value k-point, away from Γ, VASP relaxed twelve defect structures with PBEsol, and then, with r²SCAN, the best at each charge that the defect held. A relaxation stops, often at its first step in the second functional, once it is predicted to gain under 4 meV more in the first or 8 meV in the second, and that gain is counted. One that runs out of steps may have up to 50 meV left. The size correction (after Kumagai and Oba) uses a static permittivity of 8.3 to 10.4 by axis.", "Only the nearest neighbours are listed, so longer bonds may be left out.", "The remaining notes are on the crystal's structure and ground state.", "The gap in r²SCAN is typically 20 to 30% too narrow, by our tests."], "caution": "Some of these results are doubtful; see the notes after them.", "structure": {"cell": {"a": 5.146, "c": 13.839}, "sites": [["Mg", "3a", 0, 0, 0], ["Mg", "3a", 0, 0, 0.2104], ["Mg", "3a", 0, 0, 0.4938], ["Te", "3a", 0, 0, 0.6991], ["O", "9b", 0.0352, 0.6983, 0.7698], ["O", "9b", 0.0451, 0.372, 0.2761]], "relaxed_in": "r²SCAN", "starting_structure": "a calculated one from the Open Quantum Materials Database"}, "values": {"stable_charges": null, "transition_levels": null, "formation_energy_with_fermi_level_at_valence_band_top_eV": null, "formation_energy_with_fermi_level_in_mid_gap_eV": null}, "ground_state": {"method": "r²SCAN", "program": "our DFT code", "energy_above_hull_meV_per_atom": 10, "magnetic_order": "none"}, "notes_on_the_results": {"notes": ["The band edges are HSE06's, by our DFT code, 5.0 eV apart. Aligned by the mean electrostatic potential, HSE06's valence-band top lies 0.87 eV below r²SCAN's, and its conduction-band bottom 0.28 eV above r²SCAN's, whose gap is 3.89 eV with the supercell's settings. These values leave out spin–orbit coupling, which hardly changes the ground state's gap. Unless it is said below, a deep level stays put while those edges move, so its depth changes by that edge's shift.", "The defect's levels aren't settled, since at a charge of −1 a run didn't finish or didn't settle.", "The study goes on without counting those runs of the defect, so none of the numbers below is settled. As the Fermi level rises through the gap, the defect's charge goes from 0 to −1. (0/−1) lies 1.98 eV above the valence-band top and 3.05 eV below the conduction-band bottom: its hole traps itself on a single O (one with 3 Mg and 1 Sb neighbours). That comes from the closed shell's own orbital, counted from the band edge, which avoids the self-interaction that spreads such a carrier. This level moves with that edge, so HSE06's shift is no part of its depth.", "At a charge of −1, it has 6 O at 1.97 to 2.01 Å, where Te had 6 O at 1.92 to 1.95 Å. At a charge of 0 the defect has the trapped hole. 78% of its orbital is on one O, with 8% on another O nearby. The first O's 3 bonds to Mg, of 1.97 to 2.13 Å, lengthen by between 0.04 and 0.25 Å, and its bond to Sb, of 2.01 Å, lengthens by 0.11 Å.", "Formation energy, not settled: 0.77 eV with the Fermi level in mid-gap (1.30 eV at the valence-band top and −1.75 eV at the conduction-band bottom), under the conditions of growth that favour the defect most, with chemical potentials, counted from the elements at 0 K, of −3.17 eV for Sb and −2.12 eV for Te, in equilibrium with O₂ gas at 1000 K and 1 bar, solid MgO from the Materials Project and solid Mg₄Sb₂O₉ from Alexandria. Where the energy is below zero, the defect would form until it had moved the Fermi level.", "At a charge of 0 the defect can capture an electron from the conduction-band bottom, which frees 3.05 eV. Its luminescence isn't settled, since its levels aren't, so these numbers are only for information. The atoms then move, by 1.9 amu^½ Å in mass-weighted distance, and give 1.31 eV to phonons, so the emission peaks at 1.75 eV. Of that relaxation, 0.41 eV is the correction for the cell's size, mostly for the ions' polarisation beyond it. The motion and its forces are only those within the cell. By the forces that set off that motion, the phonons' mean energy is 61 meV, and so the Huang–Rhys factor is 22. That makes the band 0.66 eV wide at half its height in the cold, and 0.73 eV at 300 K. The two states' parabolas cross 0.58 eV up, which is the classical barrier to capture without light. Any error in HSE06's gap passes into these energies.", "At a charge of −1 at least one starting structure didn't settle, or rearranged the whole cell, and is left out.", "These further numbers aren't settled. A state at a charge of +1 isn't counted, since this method can't put a further, loosely held hole on the same footing as the trapped first one. If it is counted, then by r²SCAN's own states, at +1, 0 and −1, without the trapped one, (+1/0) lies 0.76 eV above the valence-band top.", "The remaining notes are on the crystal's structure and ground state.", "The crystal lies 10 meV per atom above another structure of this formula, one from the Materials Project in space group R-3."]}, "run_times": {"this_property": ["Our DFT code, r²SCAN single point (10 atoms, 98 k-points): 8 s on 4 vCPUs (Intel Xeon).", "Our DFT code, HSE06 single point with band energies (10 atoms, 4×4×4 k-mesh, bands at 2 k-points): 26 s on 16 vCPUs (Intel Xeon).", "Our DFT code, r²SCAN single point with band energies (10 atoms, 6×6×6 k-mesh, bands at 4 k-points): 10 s on 4 vCPUs (Intel Xeon).", "Our DFT code, r²SCAN DFPT Γ-point phonons, permittivity and Born charges with their ground state (10 atoms, 98 k-points, further k-points of its own for the field's response): 26 s on 16 vCPUs (Intel Xeon).", "pydefect, finite-size charge corrections, 18 runs: 2 to 3 s each on 4 vCPUs, summing to 40 s.", "Its runs, timed or not, include those on the perfect crystal, and any on an element, but not those behind its hull of competing phases."]}}